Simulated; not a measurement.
{"series": "O K edges: perfect cells of amorphous In–Ga–Zn oxides with Ga:Zn = 1:1", "what_changes": "In's share of the cations, and the rate of cooling where the members' names differ in it", "about": "These values are gathered from the members' own records, and the series may have further members that aren't given here. A pair of members is compared in the methods that have both. The methods disagree on it if two put it in opposite orders, each by more than any stated margin, and it's otherwise too close to tell if one is within that margin. Signs are counted likewise. A percentage is null where the mean size is within the margin. Agreement between methods doesn't show that they're right.", "quantities": [{"quantity": "the mean over a film of the edge of an O drawn at random, in eV", "methods_and_checks": ["Plane-wave PAW DFT in VASP 6.6.1, with the potentials In_d, Ga_d_GW, Zn, O and H, at 450 eV, in a periodic amorphous cell of about 72 metal atoms, made self-consistent at the one k-point (¼, ¼, ¼). Each run begins with a rough one in PBEsol, which in a charged cell gives a BRMIX warning, as it starts from neutral atoms. Every run is a single point at a structure that r²SCAN relaxed in our DFT code, in a cell that a learned potential had quenched. The O K edge is the absorption of X-rays by one O's 1s electron, in the dipole approximation, as the mean of three polarisations. The cell is made self-consistent, without spin, with a whole 1s electron or half of one taken from that O and from the cell, in the meta-GGA r²SCAN or LAK. With that density held, the empty levels are found at four special k-points. A line's energy is its level, plus the cost in total energy of the whole hole in the same functional, plus one constant for each method, which puts crystalline ZnO's highest peak at 537.6 eV, the median of seven published spectra, which span 1.1 eV. Lines are Gaussians, 1 eV wide at half height, and there are no vibrations or excitations of a second electron. Everything is for 528 to 548 eV. The edge is where the cross-section first reaches 0.25 Mb, the mean energy is weighted by it, and a peak is a maximum that stands out by 3% of the highest. An initial-state shift is the depth of r²SCAN's 1s level with no hole, less the mean in the perfect cell. The O were drawn at random. In, Ga and Zn count as bonded to O within 2.65, 2.35 and 2.5 Å, and to H within 2.45, 2.2 and 2.25, and H to O within 1.3. At three sites in r²SCAN with a whole hole, a 3×3×3 mesh in place of the four k-points changed the cross-section by 1% on average, and moved the edge and peaks by at most 0.1 eV, though a faint peak can come or go. No larger cell was tried, and no second code has repeated a spectrum. Six measured peaks of crystalline β-Ga₂O₃, In₂O₃ and Mg(OH)₂ were compared with our nearest ones. On the scale that we had fixed beforehand, from the highest peaks of ZnO and MgO, r²SCAN's with a whole hole were 1.0 eV off on average, or 30% of the peaks' spacing, which misses our bar of 15%. That matched different peaks of MgO, so after seeing the spectra we set the scale here on ZnO alone. On it the miss is 0.5 eV (15%) with a whole hole in either functional, which is no fresh test. Half a hole does as well on the oxides, but gives no separate first peak in the hydroxide. The heights weren't checked, and we found no measured spectrum of a film like these or of a defect. The methods share their atoms, so they can agree on a difference that is only the sample's scatter."], "members": [{"member": "In:Ga:Zn = 0:1:1, cooled at 10 K/ps", "note": "Over 64 values, with a standard error of about 0.04.", "r²SCAN, whole hole": 532.47, "r²SCAN, half a hole": 532.49, "LAK, whole hole": 532.39}, {"member": "In:Ga:Zn = 1:1:1, cooled at 10 K/ps", "note": "Over 64 values, with a standard error of about 0.06.", "r²SCAN, whole hole": 532.16, "r²SCAN, half a hole": 532.08, "LAK, whole hole": 532.11}, {"member": "In:Ga:Zn = 2:1:1, cooled at 10 K/ps", "note": "Over 64 values, with a standard error of about 0.06.", "r²SCAN, whole hole": 531.87, "r²SCAN, half a hole": 531.78, "LAK, whole hole": 531.83}, {"member": "In:Ga:Zn = 3:1:1, cooled at 10 K/ps", "note": "Over 64 values, with a standard error of about 0.05.", "r²SCAN, whole hole": 531.82, "r²SCAN, half a hole": 531.72, "LAK, whole hole": 531.79}, {"member": "In:Ga:Zn = 4:1:1, cooled at 10 K/ps", "note": "Over 56 values, with a standard error of about 0.06.", "r²SCAN, whole hole": 531.82, "r²SCAN, half a hole": 531.72, "LAK, whole hole": 531.77}, {"member": "In:Ga:Zn = 10:1:1, cooled at 30 K/ps", "note": "Over 56 values, with a standard error of about 0.05.", "r²SCAN, whole hole": 531.51, "r²SCAN, half a hole": 531.37, "LAK, whole hole": 531.47}], "agreement": {"margin": 0.09, "all methods": {"on_each_member's_sign": {"agree": 6, "disagree": 0}, "on_each_pair's_order": {"agree": 12, "disagree": 0, "too_close_to_tell": 3}}, "r²SCAN, half a hole against r²SCAN, whole hole": {"on_each_member's_sign": {"agree": 6, "disagree": 0}, "on_each_pair's_order": {"agree": 12, "disagree": 0, "too_close_to_tell": 3}, "mean_difference": -0.0817, "mean_absolute_difference_as_percent_of_the_mean_size": 0.0, "mean_absolute_difference_in_changes_between_members_as_percent_of_their_mean_size": 14.8}, "LAK, whole hole against r²SCAN, whole hole": {"on_each_member's_sign": {"agree": 6, "disagree": 0}, "on_each_pair's_order": {"agree": 12, "disagree": 0, "too_close_to_tell": 3}, "mean_difference": -0.0483, "mean_absolute_difference_as_percent_of_the_mean_size": 0.0, "mean_absolute_difference_in_changes_between_members_as_percent_of_their_mean_size": 4.9}}}, {"quantity": "the mean over a film of the mean energy of an O drawn at random, in eV", "methods_and_checks": ["Plane-wave PAW DFT in VASP 6.6.1, with the potentials In_d, Ga_d_GW, Zn, O and H, at 450 eV, in a periodic amorphous cell of about 72 metal atoms, made self-consistent at the one k-point (¼, ¼, ¼). Each run begins with a rough one in PBEsol, which in a charged cell gives a BRMIX warning, as it starts from neutral atoms. Every run is a single point at a structure that r²SCAN relaxed in our DFT code, in a cell that a learned potential had quenched. The O K edge is the absorption of X-rays by one O's 1s electron, in the dipole approximation, as the mean of three polarisations. The cell is made self-consistent, without spin, with a whole 1s electron or half of one taken from that O and from the cell, in the meta-GGA r²SCAN or LAK. With that density held, the empty levels are found at four special k-points. A line's energy is its level, plus the cost in total energy of the whole hole in the same functional, plus one constant for each method, which puts crystalline ZnO's highest peak at 537.6 eV, the median of seven published spectra, which span 1.1 eV. Lines are Gaussians, 1 eV wide at half height, and there are no vibrations or excitations of a second electron. Everything is for 528 to 548 eV. The edge is where the cross-section first reaches 0.25 Mb, the mean energy is weighted by it, and a peak is a maximum that stands out by 3% of the highest. An initial-state shift is the depth of r²SCAN's 1s level with no hole, less the mean in the perfect cell. The O were drawn at random. In, Ga and Zn count as bonded to O within 2.65, 2.35 and 2.5 Å, and to H within 2.45, 2.2 and 2.25, and H to O within 1.3. At three sites in r²SCAN with a whole hole, a 3×3×3 mesh in place of the four k-points changed the cross-section by 1% on average, and moved the edge and peaks by at most 0.1 eV, though a faint peak can come or go. No larger cell was tried, and no second code has repeated a spectrum. Six measured peaks of crystalline β-Ga₂O₃, In₂O₃ and Mg(OH)₂ were compared with our nearest ones. On the scale that we had fixed beforehand, from the highest peaks of ZnO and MgO, r²SCAN's with a whole hole were 1.0 eV off on average, or 30% of the peaks' spacing, which misses our bar of 15%. That matched different peaks of MgO, so after seeing the spectra we set the scale here on ZnO alone. On it the miss is 0.5 eV (15%) with a whole hole in either functional, which is no fresh test. Half a hole does as well on the oxides, but gives no separate first peak in the hydroxide. The heights weren't checked, and we found no measured spectrum of a film like these or of a defect. The methods share their atoms, so they can agree on a difference that is only the sample's scatter."], "members": [{"member": "In:Ga:Zn = 0:1:1, cooled at 10 K/ps", "note": "Over 64 values, with a standard error of about 0.03.", "r²SCAN, whole hole": 538.7, "r²SCAN, half a hole": 539.09, "LAK, whole hole": 538.66}, {"member": "In:Ga:Zn = 1:1:1, cooled at 10 K/ps", "note": "Over 64 values, with a standard error of about 0.04.", "r²SCAN, whole hole": 538.56, "r²SCAN, half a hole": 538.86, "LAK, whole hole": 538.53}, {"member": "In:Ga:Zn = 2:1:1, cooled at 10 K/ps", "note": "Over 64 values, with a standard error of about 0.03.", "r²SCAN, whole hole": 538.42, "r²SCAN, half a hole": 538.66, "LAK, whole hole": 538.4}, {"member": "In:Ga:Zn = 3:1:1, cooled at 10 K/ps", "note": "Over 64 values, with a standard error of about 0.03.", "r²SCAN, whole hole": 538.4, "r²SCAN, half a hole": 538.61, "LAK, whole hole": 538.38}, {"member": "In:Ga:Zn = 4:1:1, cooled at 10 K/ps", "note": "Over 56 values, with a standard error of about 0.04.", "r²SCAN, whole hole": 538.33, "r²SCAN, half a hole": 538.54, "LAK, whole hole": 538.3}, {"member": "In:Ga:Zn = 10:1:1, cooled at 30 K/ps", "note": "Over 56 values, with a standard error of about 0.03.", "r²SCAN, whole hole": 538.31, "r²SCAN, half a hole": 538.45, "LAK, whole hole": 538.29}], "agreement": {"margin": 0.06, "all methods": {"on_each_member's_sign": {"agree": 6, "disagree": 0}, "on_each_pair's_order": {"agree": 13, "disagree": 0, "too_close_to_tell": 2}}, "r²SCAN, half a hole against r²SCAN, whole hole": {"on_each_member's_sign": {"agree": 6, "disagree": 0}, "on_each_pair's_order": {"agree": 13, "disagree": 0, "too_close_to_tell": 2}, "mean_difference": 0.248, "mean_absolute_difference_as_percent_of_the_mean_size": 0.0, "mean_absolute_difference_in_changes_between_members_as_percent_of_their_mean_size": 58.3}, "LAK, whole hole against r²SCAN, whole hole": {"on_each_member's_sign": {"agree": 6, "disagree": 0}, "on_each_pair's_order": {"agree": 13, "disagree": 0, "too_close_to_tell": 2}, "mean_difference": -0.0267, "mean_absolute_difference_as_percent_of_the_mean_size": 0.0, "mean_absolute_difference_in_changes_between_members_as_percent_of_their_mean_size": 5.3}}}]}